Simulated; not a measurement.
{"formula": "Pd2N2F3", "space_group": "C2/m", "property": "a calculation that gave no result", "of": {"calculation": "a fit to the energies of spin orders", "settings": {"transition": "Néel"}}, "method": {"name": "a fit to the energies of spin orders, for the crystal as relaxed in r²SCAN+rVV10", "program": "The DFT code for the ground state"}, "notes": ["The remaining notes are on the crystal's structure and ground state.", "Without a U, the gap in r²SCAN+rVV10 of a compound with moments on an open d shell can be several times too narrow.", "r²SCAN+rVV10 can choose the wrong magnetic order, or give one to a crystal that really has none."], "caution": "Some of these results are doubtful; see the notes after them.", "structure": {"cell": {"a": 6.68, "b": 5.425, "c": 6.08, "beta": 106.27}, "sites": [["Pd", "4i", 0.2585, 0, 0.8833], ["N", "4i", 0.0663, 0, 0.5789], ["F", "2a", 0, 0, 0], ["F", "4i", 0.4612, 0, 0.2057]], "relaxed_in": "r²SCAN+rVV10", "starting_structure": "a calculated one from the Alexandria database"}, "ground_state": {"method": "r²SCAN+rVV10", "program": "dft", "energy_above_hull_meV_per_atom": 158, "magnetic_order": "antiferromagnetic"}, "notes_on_the_results": {"notes": ["Those differ slightly, which adds to the error of any difference between the runs, and can by itself fail a check.", "The calculation in r²SCAN+rVV10 gave no ordering temperature. The couplings were to be fitted to the energies of collinear orders. 17 runs were made, in cells of up to 14 atoms, of which 4 are left out, for moments that changed their sizes or directions. The k-meshes have 90 to 196 points. That leaves too few to fix the couplings, so there are no values. Spins that turn over or change size with their order don't follow a Heisenberg model.", "The remaining notes are on the crystal's structure and ground state.", "The crystal's relaxation began in space group P-1 with 7 atoms in the primitive cell, and ended within 0.03 Å of the higher symmetry of space group C2/m.", "The crystal's strongest bonds, judged by their lengths, formed layers before its relaxation, and now form a three-dimensional network."]}, "run_times": {"this_calculation": ["r²SCAN+rVV10 single point, 21 runs (spin-polarised): from 7 s (14 atoms, 90 k-points) to 18 s (14 atoms, 120 k-points) on 16 vCPUs, summing to 4.1 min.", "r²SCAN+rVV10 single point (7 atoms, 196 k-points, spin-polarised): 46 s on 16 vCPUs (AMD EPYC).", "Together these used 78 vCPU-minutes."]}}